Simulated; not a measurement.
{"material": "amorphous Si₈₈P₁₂ oxide", "nominal_atomic_percent": {"O": 67.32, "P": 3.92, "Si": 28.76}, "how_its_cells_were_made": "The learned potential PET-MAD-S 1.6 cooled 6 melts of about 101 atoms (starting temperature 4300 to 4400 K) at 95 to 98 K/ps, with its pressure corrected to DFT's, to 45% of their starting temperature, and then to 300 K in a few ps. VASP, in r²SCAN+rVV10 without spin, then relaxed each glass's atoms and volume at 0 K. Springs kept the hot anions from pairing. So fast a quench leaves more disorder than a real glass has, and the composition may really crystallise or unmix.", "cell": "Number 5 of 6. One cell's values scatter about the glass's.", "atoms_in_the_cell": {"O": 68, "P": 4, "Si": 29}, "structure": {"method": "A learned potential's quench, last relaxed in r²SCAN+rVV10 by our DFT code.", "cubic_cell_side_angstrom": 11.538, "positions_angstrom": {"O": [[11.49, 8.25, 1.35], [11.53, 5.41, 4.1], [5.43, 3.93, 1.72], [1.18, 2.1, 7.64], [5.46, 10.61, 8.96], [3.52, 2.42, 0.75], [9.42, 4.78, 8.67], [9.0, 8.99, 4.49], [5.0, 8.55, 1.49], [6.52, 1.43, 6.86], [9.4, 9.9, 1.17], [0.7, 6.76, 10.89], [4.09, 7.32, 5.6], [2.85, 10.6, 8.85], [2.01, 3.96, 3.23], [9.19, 4.92, 5.22], [9.57, 2.65, 7.2], [0.99, 8.93, 9.53], [7.28, 3.31, 8.41], [1.59, 0.07, 5.97], [5.81, 1.31, 1.52], [7.45, 5.63, 1.44], [8.96, 11.29, 8.89], [9.94, 0.31, 11.31], [4.97, 9.15, 3.91], [0.33, 4.21, 9.1], [2.71, 9.54, 4.87], [4.8, 5.77, 8.68], [5.88, 8.13, 8.39], [9.95, 5.13, 1.57], [11.3, 5.05, 6.71], [10.49, 7.25, 5.67], [4.63, 7.43, 10.69], [7.74, 2.97, 1.01], [6.97, 3.79, 5.98], [5.05, 3.43, 7.43], [2.42, 2.52, 5.38], [7.43, 0.87, 10.9], [11.08, 6.81, 8.62], [2.39, 6.46, 3.92], [9.84, 9.42, 7.05], [2.73, 4.19, 8.17], [4.14, 0.9, 10.26], [9.29, 0.22, 6.28], [9.31, 2.27, 9.74], [10.25, 8.52, 10.55], [8.36, 0.5, 1.74], [3.25, 7.96, 8.56], [2.04, 2.49, 10.08], [2.56, 8.01, 0.78], [1.49, 9.2, 7.06], [4.09, 2.35, 3.34], [10.88, 0.21, 2.15], [3.98, 9.95, 11.11], [7.0, 7.23, 5.21], [11.31, 1.83, 5.45], [8.96, 7.41, 0.89], [7.35, 10.08, 7.22], [1.19, 5.92, 1.73], [8.84, 2.34, 4.74], [7.0, 8.29, 2.8], [0.0, 9.63, 5.02], [7.38, 4.03, 3.45], [4.93, 6.73, 3.2], [4.46, 3.49, 10.03], [8.9, 6.7, 3.25], [4.05, 4.64, 4.74], [4.82, 9.7, 6.54]], "P": [[8.92, 6.14, 1.8], [5.5, 8.14, 2.88], [9.76, 11.44, 1.29], [6.46, 2.86, 7.13]], "Si": [[10.22, 8.84, 5.56], [4.14, 8.92, 5.32], [7.96, 7.77, 4.14], [8.84, 10.66, 7.38], [1.13, 7.24, 0.84], [10.61, 5.68, 5.39], [1.33, 5.42, 3.24], [4.28, 4.26, 8.61], [1.41, 10.04, 5.69], [9.77, 1.71, 5.9], [3.15, 3.34, 4.21], [3.9, 6.22, 4.43], [4.69, 2.48, 1.84], [4.66, 7.32, 9.06], [7.03, 4.13, 1.9], [10.93, 5.24, 8.28], [5.91, 9.63, 7.75], [3.52, 2.32, 10.68], [2.18, 9.18, 8.49], [10.07, 8.55, 0.62], [4.13, 10.91, 9.8], [8.88, 0.77, 10.14], [1.25, 1.64, 6.09], [11.49, 7.74, 9.84], [7.3, 1.41, 0.89], [3.99, 8.47, 0.21], [8.92, 3.26, 8.53], [8.14, 3.79, 4.83], [1.54, 3.23, 8.73]]}}, "density": {"method": "The volume that VASP's r²SCAN+rVV10 gave after the learned potential's quench.", "known_error": "It was 4% from the measured density (root mean square) in 45 oxide glasses and dense films.", "g_per_cm3": 2.19}, "thermal_conductivity": {"method": "Calculated by the harmonic theory of Allen and Feldman, in r²SCAN+rVV10 without spin, by our plane-wave PAW DFT code. That relaxed the cell's atoms again at its volume, to 0.003 eV/Å, and found its force constants by perturbation theory, at 500 eV and Γ. They were interpolated to 4×4×4 wavevectors, with the long-ranged forces of the Born charges. A mode's diffusivity sums its couplings to the others by the heat flux, and we gave that sum's delta function a Gaussian's standard deviation of 1.5 meV, which is four spacings of the lower half of the modes. The modes have Bose–Einstein statistics, and the structure is frozen at every temperature. Anharmonicity, the long free paths of sound waves, any electrons' heat and a film's interfaces are left out.", "known_error": "It usually reads low, and it failed its check on films. For about 55 bulk oxide glasses at room temperature, it gave a median 0.8 of the measured value, and 0.65 to 1.1 for eight in ten. About a quarter of those were measured as diffusivities, which we multiplied by our own heat capacities. For 19 oxide and nitride films the median was 0.8 too, but that range was 0.5 to 1.6, and it predicted the changes between one laboratory's films no better than assuming none. In–Zn and In–Ga–Zn oxides read 0.45 to 0.75, and no oxide of Hf or Zr could be checked. Other temperatures are nearly unchecked, and the cold values can be much lower still, as Si₃N₄'s was at 100 K.", "at_300_k_w_per_m_k": 0.857, "along_x_y_and_z_at_300_k_w_per_m_k": [0.832, 0.9, 0.838], "by_temperature_w_per_m_k": {"100 K": 0.432, "150 K": 0.595, "200 K": 0.709, "250 K": 0.793, "300 K": 0.857, "400 K": 0.947, "500 K": 1.01, "600 K": 1.04}}, "dielectric_response": {"method": "Perturbation theory in r²SCAN+rVV10 by our DFT code, on a shifted 2×2×2 mesh, with the ions' part from the harmonic modes at Γ. One soft mode can dominate that part in a cell.", "known_error": "These weren't themselves checked against measurements. In 356 oxide cells both constants were a median 2% above those of a method in VASP, whose static constant erred by about 25% against measured oxides. That one was 1.6 to 1.8 times too high for five of nine films with much La or Zr, and only 0.4 to 0.6 of the four highest measured constants, those of Nb₂O₅, SrTa₂O₆, LaLuO₃ and a bismuth borate.", "electronic_dielectric_constant": 2.12, "static_dielectric_constant": 3.86, "mean_born_charges_e": {"O": -1.56, "P": 3.35, "Si": 3.2}}, "run_times": ["r²SCAN+rVV10 relaxation, perturbation theory with a field and Allen–Feldman sums in our DFT code (101 atoms): 480 s on 16 vCPUs (AMD EPYC)."]}